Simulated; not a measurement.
{"formula": "Sr4SnSe5", "space_group": "I4", "property": "spin–orbit splittings at the band edges", "method": {"name": "r²SCAN with spin–orbit coupling", "program": "dft", "known_error": "In our tests on 11 semiconductors with no atom heavier than tellurium, r²SCAN's split-off energies were typically 5% under the measured ones (in Carrier and Wei, arXiv:cond-mat/0403409), while its gaps are usually too narrow, and its spin splittings have had only one test against measurement (Sakano et al., arXiv:1205.3005)."}, "notes": ["The bands, and so the gap, were made self-consistent with spin–orbit coupling, with no atom moved.", "Coordinates of k are in the reciprocal axes of the conventional cell.", "The remaining notes are on the crystal's structure and ground state.", "The gap in r²SCAN+rVV10 is typically 20 to 30% too narrow, by our tests."], "values": {"r²SCAN_gap_without_the_coupling_eV": 2.18, "r²SCAN_gap_with_the_coupling_eV": 2.17, "valence_top_at": "near k = (0.48, 0.5, 0.5)", "conduction_bottom_at": "zone-boundary point k = (1, 0, 0)", "valence_spin_splitting_meV": 0, "conduction_spin_splitting_meV": 0, "conduction_spin_splitting_coefficient_α_eV_Å": "under 0.05"}, "structure": {"cell": {"a": 9.817, "c": 6.231}, "sites": [["Sr", "8c", 0.1011, 0.2995, 0], ["Sn", "2a", 0, 0, 0.4824], ["Se", "2a", 0, 0, 0.0397], ["Se", "8c", 0.0993, 0.2984, 0.4988]], "relaxed_in": "r²SCAN+rVV10", "starting_structure": "a calculated one from the Alexandria database"}, "ground_state": {"method": "r²SCAN+rVV10", "program": "dft", "energy_above_hull_meV_per_atom": 20, "magnetic_order": "none"}, "notes_on_the_results": {"notes": ["Without the coupling, neither edge is a threefold level that lies clear of the other bands, so no split-off energy is given.", "Spins at the valence edge: the band's two branches lie within 1 meV of each other. The edge is a valley away from the k-points at which time reversal makes them meet, so it has no linear coefficient.", "Spins at the conduction edge: the band's two branches lie within 1 meV of each other. Near the zone-boundary point k = (1, 0, 0) they have no splitting that is linear in k, or one with a coefficient under 0.05 eV Å."]}, "run_times": {"this_property": ["r²SCAN single point, 2 runs (10 atoms): 12 s (32 k-points) and 24 s (160 k-points) on 4 vCPUs (AMD EPYC).", "r²SCAN single point with band energies, 2 runs (10 atoms, 32 k-points): 36 s (bands at 46 k-points) and 39 s (bands at 59 k-points) on 4 vCPUs (AMD EPYC).", "r²SCAN+SOC single point with band energies (10 atoms, 32 k-points, with a search for the band edges over many further k-points): 52 s on 16 vCPUs (AMD EPYC).", "Together these used 21 vCPU-minutes."]}}